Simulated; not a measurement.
{"formula": "La2W2O9", "space_group": "P-1", "property": "point defect", "of": {"defect": "interstitial W"}, "method": {"name": "HSE06 supercell at one k-point, with the atoms held where r²SCAN left them after a search in PBEsol, and corrected for its size", "program": "VASP 6.6.1, with our DFT code for the band gap and the permittivities, and pydefect 0.10.1 for the correction", "known_error": "This sort of defect wasn't checked systematically, but donors' levels deeper than 0.1 eV were 0.3 eV from measured ones on average, and anion vacancies' 0.5 eV."}, "notes": ["Charges from +6 to 0 were calculated, in a supercell of 78 atoms whose images lie 9.7 Å apart. There, at one mean-value k-point, away from Γ, VASP relaxed 16 defect structures with PBEsol, and then, with r²SCAN, the best at each charge that the defect held. A relaxation stops, often at its first step in the second functional, once it is predicted to gain under 4 meV more in the first or 8 meV in the second, and that gain is counted. One that runs out of steps may have up to 50 meV left. The size correction (after Kumagai and Oba) uses a static permittivity of 15 to 39 by axis.", "Each charge's spin was chosen in PBEsol, at a k-point that splits degenerate levels, so a higher one may be the true one. Only its likeliest places were calculated, so a lower one may have been missed. Only the nearest neighbours are listed, so longer bonds may be left out.", "The remaining notes are on the crystal's structure and ground state.", "In a wide-gap oxide of Ti, V, Nb, Ta, Mo or W, the gap in r²SCAN is typically 0 to 15% below the measured edge of absorption, by our tests."], "caution": "Some of these results are doubtful; see the notes after them.", "structure": {"cell": {"a": 7.048, "b": 7.292, "c": 7.304, "alpha": 70.42, "beta": 83.41, "gamma": 84.98}, "sites": [["La", "2i", 0.124, 0.4123, 0.2708], ["La", "2i", 0.3427, 0.8486, 0.742], ["W", "2i", 0.2219, 0.9385, 0.2711], ["W", "2i", 0.3435, 0.3543, 0.7971], ["O", "2i", 0.0091, 0.0955, 0.2288], ["O", "2i", 0.1581, 0.7459, 0.4909], ["O", "2i", 0.1545, 0.354, 0.65], ["O", "2i", 0.1818, 0.5282, 0.9038], ["O", "2i", 0.2275, 0.8181, 0.0887], ["O", "2i", 0.3127, 0.0899, 0.4166], ["O", "2i", 0.3564, 0.1973, 0.0544], ["O", "2i", 0.4786, 0.4649, 0.292], ["O", "2i", 0.4873, 0.1542, 0.7233]], "relaxed_in": "r²SCAN", "starting_structure": "a measured one from the Crystallography Open Database"}, "values": {"host_band_gap_eV": 4.49, "stable_charges": null, "transition_levels": [{"charges": "+6/+5", "above_valence_band_eV": 1.94, "below_conduction_band_eV": 2.55}, {"charges": "+5/+3", "above_valence_band_eV": null, "below_conduction_band_eV": null}, {"charges": "+3/+2", "above_valence_band_eV": 3.02, "below_conduction_band_eV": 1.47}, {"charges": "+2/+1", "above_valence_band_eV": 3.64, "below_conduction_band_eV": 0.85}, {"charges": "+1/0", "above_valence_band_eV": 3.71, "below_conduction_band_eV": 0.78}]}, "ground_state": {"method": "r²SCAN", "program": "our DFT code", "energy_above_hull_meV_per_atom": 0, "magnetic_order": "none"}, "notes_on_the_results": {"notes": ["VASP then ran HSE06 on seven of the defect's structures and on the perfect cell, with the atoms held. Those are the states that were stable in r²SCAN or might become so, and the hybrid hasn't tested any other charge. The valence-band top is the perfect cell's highest level, moved by r²SCAN's step from its k-point to the true top, and the gap of 4.5 eV is HSE06's by our DFT code. These values leave out spin–orbit coupling, which narrows the ground state's gap by 0.02 eV.", "The study in r²SCAN has these doubts. The closed shell at a charge of +4 came out unstable beside a stable open one, from whose structure it wasn't started. So a lower form or spin of it may have been missed, and its energy and levels aren't settled. That charge may be the lowest in mid-gap, so the energy there isn't settled. The hybrid ran only on its structures, so a level beside a charge of +4 isn't settled here either.", "As the Fermi level rises through the gap, the defect's charge seems to go from +6 to +5, then +3, then +2, then +1, then 0. (+6/+5) lies 1.94 eV above the valence-band top and 2.55 eV below the conduction-band bottom. (+5/+3) isn't settled, and came out 2.50 eV above the valence-band top and 1.99 eV below the conduction-band bottom. It takes more than one electron at once (negative U), and there the charge +4 lies 0.53 eV higher. (+3/+2) lies 3.02 eV above the valence-band top and 1.47 eV below the conduction-band bottom. (+2/+1) lies 3.64 eV above the valence-band top and 0.85 eV below the conduction-band bottom. (+1/0) lies 3.71 eV above the valence-band top and 0.78 eV below the conduction-band bottom. No negative state was found to be stable in the gap.", "Counting from the valence-band top, the study from r²SCAN's energies, in the same gap, has (+6/+5) at 2.02 eV; (+5/+3) at 2.53 eV; (+3/+2) at 2.99 eV; (+2/+1) at 3.54 eV; (+1/0) at 3.63 eV. Not all of that study's levels are settled.", "At a charge of +3, with one unpaired electron and 60% of the atoms' spin on one W, it has 5 O at 1.89 to 2.02 Å. At a charge of +5, with one unpaired electron and 61% of the atoms' spin on one W, it has 5 O at 1.81 to 1.94 Å, and one O atom has moved 0.8 Å towards it. At a charge of +2, it has 5 O at 1.97 to 2.02 Å. At a charge of +6, it has 5 O at 1.80 to 1.89 Å, and one O atom has moved 0.9 Å towards it. At a charge of +1, with one unpaired electron and 66% of the atoms' spin on three W, it has 5 O at 2.00 to 2.03 Å.", "Where W has a partly filled d or f shell, its levels are less sure, since its structures and spins are r²SCAN's, and a hybrid too can misplace such a shell. No run was made at a negative charge, since the search stops where PBEsol shows no level of the defect's own for more electrons, so such a state isn't ruled out. At a charge of +6 the correction for the cell's size is 3.7 eV. It takes the charge as a point, and hasn't been tested here at so high a charge, so what rests on that state is less sure than usual.", "The charge +1 is stable by only 0.03 eV, which is within this method's error, so it may not be stable at all. In such a compound of W, HSE06's gap may be too wide as well as too narrow, and the levels' depths err with it.", "Another form of this crystal is 4 meV per atom lower, so this one may be unstable to a distortion that this supercell can't hold."]}, "run_times": {"this_property": ["Our DFT code, r²SCAN single point (26 atoms, 36 k-points): 26 s on 4 vCPUs (Intel Xeon Platinum 8259CL).", "Our DFT code, HSE06 single point with band energies (26 atoms, 3×3×3 k-mesh, bands at 1 k-point): 2.2 min on 16 vCPUs (AMD EPYC).", "Our DFT code, r²SCAN single point with band energies (26 atoms, 60 k-points, bands at 4 k-points): 65 s on 4 vCPUs (Intel Xeon Platinum 8259CL).", "Our DFT code, r²SCAN DFPT Γ-point phonons, permittivity and Born charges with their ground state (26 atoms, 36 k-points, further k-points of its own for the field's response): 6 s on one H100 GPU.", "pydefect, finite-size charge corrections, 26 runs: 1 to 4 s each on 4 vCPUs, summing to 70 s.", "Its runs, timed or not, include those on the perfect crystal, and the semilocal search for the defect's structures."]}}